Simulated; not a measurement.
{"formula": "Na3Y2MnSe6", "space_group": "C2/m", "property": "relaxed structure and formation energy", "method": {"name": "r²SCAN", "program": "dft", "known_error": "On magnetic metals in our tests, it missed measured formation enthalpies by 0.08 eV per atom and volumes by 2% on average. Its competing phases and elements may have used any of our builds. Put on one zero, their energies agreed within 0.13 meV per atom in nine of ten, but about one magnetic run in fifty ended in another state."}, "notes": ["A learned potential took the relaxation's first steps, and DFT finished it. No distortion of lower symmetry was looked for, except any that an order of spins or orbitals brings, so the crystal may be unstable against one.", "The hull is built from a list of measured and predicted phases of these elements, in the same method. Most of those were relaxed by a learned potential and then loosely by DFT, which in a few left the potential's cell as it was.", "In our tests the cohesive energies of 22 transition metals missed by 0.4 eV per atom on average, and a compound carries its elements' errors in proportion.", "The states at the Fermi level are averaged over about 0.1 eV.", "A label such as Na1 counts that element's sites, in the structure's order.", "Our list of phases has no other structure of this formula, so none was compared.", "Without a U, r²SCAN can turn an insulating sulfide or selenide with moments into a metal, as r²SCAN did GaV₄S₈ in our tests, though most such metals had no gap in HSE06 either.", "r²SCAN can give a metal moments that are too large, or that the real one lacks, and can choose the wrong order."], "values": {"formation_energy_eV_per_atom": -1.625, "energy_above_hull_meV_per_atom": 41, "cohesive_energy_eV_per_atom": 4.11, "band_gap_eV": 0.0, "states_at_fermi_level_per_eV_per_atom": 0.16, "unenhanced_sommerfeld_coefficient_mJ_per_K2_per_mol_of_atoms": 0.37, "density_g_per_cm3": 4.41, "volume_Å3_per_atom": 24.32, "magnetic_order": "ferromagnetic", "kind_of_order_is_decided_in_this_method": true, "net_moment_μB_per_formula_unit": 4.0, "dimensions_of_bonding": 3, "is_polar": false, "nearest_neighbours_Å": {"Mn–Se": 2.57, "Y–Se": 2.83, "Na–Se": 2.94}, "neighbours": {"Na1": "6 Se (4 at 2.95 and 2 at 3.19 Å) [NaSe₆ octahedron, angles 82 to 98°]", "Na2": "6 Se (2 at 2.94, 2 at 3.01 and 2 at 3.06 Å) [NaSe₆ octahedron, angles 78 to 98°]", "Y": "6 Se (2 at 2.83, 2 at 2.86 and 2 at 2.88 Å) [YSe₆ octahedron, angles 82 to 94°]", "Mn": "6 Se (2 at 2.57 and 4 at 2.74 Å) [MnSe₆ octahedron]", "Se1": "1 Mn at 2.57 Å, 2 Y at 2.88 Å and 3 Na (2 at 3.01 and 1 at 3.19 Å)", "Se2": "1 Mn at 2.74 Å, 2 Y at 2.83 and 2.86 Å and 3 Na (1 at 2.94, 1 at 2.95 and 1 at 3.06 Å)"}, "shortest_distances_of_other_pairs_Å": {"Na–Na": 3.99, "Y–Y": 3.99}, "lowest_mixture_of_other_formulas": [{"formula": "NaYSe2", "space_group": "R-3m", "share_of_atoms": 0.667, "formation_energy_eV_per_atom": -1.995, "structure_is_from": "the Materials Project"}, {"formula": "NaMnSe2", "space_group": "R-3m", "share_of_atoms": 0.333, "formation_energy_eV_per_atom": -1.007, "structure_is_by_analogy": true}], "energy_above_that_mixture_meV_per_atom": 41}, "structure": {"cell": {"a": 6.941, "b": 12.164, "c": 7.277, "beta": 108.19}, "sites": [["Na", "2a", 0, 0, 0], ["Na", "4g", 0, 0.331, 0], ["Y", "4h", 0, 0.1688, 0.5], ["Mn", "2d", 0, 0.5, 0.5], ["Se", "4i", 0.2682, 0, 0.7144], ["Se", "8j", 0.2374, 0.3412, 0.7293]], "relaxed_in": "r²SCAN", "before_relaxation": {"source": "a calculated one from the Alexandria database", "space_group": "C2/m", "cell": {"a": 6.975, "b": 12.186, "c": 7.366, "beta": 108.26}, "sites": [["Na", "2a", 0, 0, 0], ["Na", "4g", 0, 0.3311, 0], ["Y", "4h", 0, 0.1679, 0.5], ["Mn", "2d", 0, 0.5, 0.5], ["Se", "4i", 0.2675, 0, 0.7146], ["Se", "8j", 0.2341, 0.3426, 0.7259]]}}, "notes_on_the_results": {"notes": ["Through its 6 Se, each Na shares edges with 6 Na, 4 Y and 2 Mn, and corners with 4 Y and 2 Mn. Through its 6 Se, Y shares edges with 6 Na, 3 Y and 3 Mn, and corners with 6 Na. Through its 6 Se, Mn shares edges with 6 Na and 6 Y, and corners with 6 Na.", "The formation energy is relative to bcc Na, hcp Y (ferromagnetic in r²SCAN, unlike the real metal; the moments lower that metal by about 40 meV per Y atom), antiferromagnetic δ-Mn (lower in r²SCAN than its usual form) and trigonal Se.", "Its Fermi level lies about 0.3 eV below a gap of about 1.3 eV, with 1 hole between them for every 12 atoms."]}, "run_times": {"relaxation_and_ground_state": ["The learned potential PET-OMat, first guess at the structure, which DFT may not use (12 atoms): 11 s on 4 vCPUs (Intel Xeon).", "r²SCAN single point (12 atoms, 36 k-points, spin-polarised): 18 s on 4 vCPUs (Intel Xeon).", "r²SCAN single point, 13 runs (spin-polarised): from 12 s (12 atoms, 120 k-points, light settings) to 87 s (24 atoms, 144 k-points) on 16 vCPUs (Intel Xeon), summing to 6.5 min.", "r²SCAN relaxation (12 atoms, 180 k-points, spin-polarised, 6 steps): 48 s on 16 vCPUs (Intel Xeon).", "r²SCAN single point with band energies, 2 runs (12 atoms, 288 k-points, spin-polarised): 38 s (bands at 10 k-points) and 55 s (bands at 222 k-points) on 16 vCPUs (Intel Xeon).", "Together these used 2.4 vCPU-hours."]}}